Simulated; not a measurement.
{"formula": "Ba6Sc2Ti4O17", "space_group": "P6_3/mmc", "property": "refractive index and optical absorption", "method": {"name": "r²SCAN by independent particles, moved to HSE06's gap, without excitons, local fields, phonons or spin–orbit coupling", "program": "dft", "known_error": "In our tests on 54 crystals with direct gaps over 1.2 eV, it missed the refractive index measured below the gap by 3% on average, while Abbe numbers were about a quarter too high, and absorption near the edge was often only half the measured."}, "notes": ["The onsets share the error of HSE06's gap. In our tests on 35 oxides of early transition metals to which it gave over 4 eV, HSE06's gap was always wider than the measured one, mostly an edge of absorption, by 1.0 eV on average.", "The remaining notes are on the crystal's structure and ground state.", "In a wide-gap oxide of Ti, V, Nb, Ta, Mo or W, the gap in r²SCAN is typically 0 to 15% below the measured edge of absorption, by our tests."], "values": {"refractive_index_at_long_wavelengths": 2.02, "electronic_permittivity": 4.08, "refractive_index_at_589_nm": 2.07, "refractive_index_at_589_nm_by_polarisation": {"across c": 2.05, "along c": 2.1}, "birefringence_at_long_wavelengths": 0.052, "birefringence_at_589_nm": 0.055, "abbe_number": 31, "onset_of_direct_absorption_at_1_per_μm_eV": 4.47, "onset_above_band_gap_eV": 0.25, "onset_of_direct_absorption_at_10_per_μm_eV": 5.0, "direct_absorption_at_589_nm_per_μm": 0, "efficiency_of_an_ideal_solar_cell_0.5_μm_thick_by_direct_absorption_percent": 0.0}, "structure": {"cell": {"a": 5.827, "c": 29.142}, "sites": [["Ba", "2a", 0, 0, 0], ["Ba", "2b", 0, 0, 0.25], ["Ba", "4f", "1/3", "2/3", 0.09], ["Ba", "4f", "1/3", "2/3", 0.681], ["Sc", "4e", 0, 0, 0.1281], ["Ti", "4f", "1/3", "2/3", 0.2033], ["Ti", "4f", "1/3", "2/3", 0.5577], ["O", "4f", "1/3", "2/3", 0.0027], ["O", "6h", 0.4823, 0.9646, 0.25], ["O", "12k", 0.165, 0.33, 0.5811], ["O", "12k", 0.171, 0.342, 0.1682]], "relaxed_in": "r²SCAN", "starting_structure": "a guess, made by putting other elements into another crystal's structure, and relaxing or resizing it with learned potentials"}, "ground_state": {"method": "r²SCAN", "program": "dft", "energy_above_hull_meV_per_atom": 0, "magnetic_order": "none"}, "notes_on_the_results": {"notes": ["Every transition is moved up by 1.14 eV, which makes the least direct gap 4.21 eV, as in HSE06. That is also its band gap.", "The transition across r²SCAN's least direct gap, at Γ, is forbidden or nearly so: its Kane energy 2|p|²/m is under 0.01 eV. The first transition at that point whose mean Kane energy is 1 eV or more lies 0.69 eV higher.", "Some polarisation reaches 1 per μm at 4.45 eV, and at 4.74 eV all of them do, a spread of 0.29 eV. By axis, it is first reached at 4.45 eV across c and 4.74 eV along c. In between, the strongest absorption falls back to 1.8 per μm, at 4.64 eV.", "Up to 11 eV, the mean ε₂, smoothed by 0.1 eV, has peaks of 2.4 at 5.2 eV, 5.6 at 7.4 eV and 5.9 at 9.6 eV."]}, "run_times": {"this_property": ["HSE06 single point with band energies (58 atoms, 16 k-points, bands at 4 k-points): 1.7 min on 32 vCPUs (Intel Xeon).", "r²SCAN single point with independent-particle optics (58 atoms, 25 k-points, 531 bands, k·p interpolation between the k-points): 85 s on 16 vCPUs (Intel Xeon).", "r²SCAN single point with independent-particle optics (58 atoms, 25 k-points, 1 k-point for the optics, 212 empty bands): 46 s on 16 vCPUs (Intel Xeon).", "Together these used 90 vCPU-minutes."]}}